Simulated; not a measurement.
{"formula": "CaSnO3", "space_group": "I4/mcm", "property": "orbital make-up of the electronic states", "method": {"name": "r²SCAN, with Löwdin's projections of the states", "program": "our DFT code", "known_error": "In our tests on 61 crystals, our DFT code and VASP agreed within 0.05 eV on a centre and 1 point on a share nine times in ten, but another choice of orbitals often changes a share by 10 to 60% of itself, and typically moves a centre by 0.1 eV, or by 0.3 for an early metal's d and 0.7 for a metal's p."}, "notes": ["Our DFT code projects the states on free atoms' orbitals, made orthogonal by Löwdin's method, and our own script averages over energy, so counts and shares are approximate.", "A shell's centre is the mean energy of the middle 80% of its filled states, over all its element's atoms, and its marks are the means around their 10% and 90% points. Its count includes its share of the bonds, so a formally empty shell has one too.", "What a shell has below the lowest energy that is counted, as in the 2s bands of N, O and F, is left out, so its count can be short.", "Energies are from the valence-band top, and states are counted down to −12 eV, or −17 for Sn 5s. A shell may have gaps between its marks, so its centre is a mean and needn't be a level. Weight in a distant band can pull a mark far out, and the centre too.", "The shares of the highest filled and the lowest empty state are means over any states that are degenerate with them. Those within 0.3 eV can differ, since a flatter band nearby can outweigh that state.", "The rest of the states lies in shells that aren't named, such as most elements' outer s, or in no orbital, as between the atoms. At the lowest empty state it is so large that the named shells are a poor description. Most metals' empty p shells aren't projected on, so their neighbours' counts and shares take in part of that weight.", "The empty d shell of Ca is projected on for the shares, and not for the counts.", "The d shell of Ca is wide enough to take in part of the neighbours' states, so its weight in the filled states can be too high.", "These states are calculated without spin–orbit coupling, which would split Sn 5p.", "The remaining notes are on the crystal's structure and ground state.", "The gap in r²SCAN is typically 20 to 30% too narrow, by our tests."], "structure": {"cell": {"a": 5.558, "c": 8.111}, "sites": [["Ca", "4b", 0, 0.5, 0.25], ["Sn", "4c", 0, 0, 0], ["O", "4a", 0, 0, 0.25], ["O", "8h", 0.1776, 0.6776, 0]], "relaxed_in": "r²SCAN", "starting_structure": "a calculated one from the Open Quantum Materials Database"}, "values": {"filled_shells": {"Sn 5s": {"electrons_per_atom": 0.6, "centre_eV": -6.41, "lower_mark_eV": -10.1, "upper_mark_eV": -3.9}, "Sn 5p": {"electrons_per_atom": 0.9, "centre_eV": -3.58, "lower_mark_eV": -5.5, "upper_mark_eV": -1.8}, "O 2p": {"electrons_per_atom": 5.2, "centre_eV": -1.66, "lower_mark_eV": -4.6, "upper_mark_eV": -0.2}}, "shares_within_0.3_eV_of_the_valence_band_top_percent": {"O 2p": 95, "Ca 3d": 2, "the rest": 2}, "shares_within_0.3_eV_of_the_conduction_band_bottom_percent": {"Sn 5s": 44, "O 2p": 16, "Ca 3d": 1, "Sn 5p": 1, "the rest": 38}, "shares_of_the_highest_filled_state_percent": {"O 2p": 96, "Ca 3d": 4, "the rest": 1}, "shares_of_the_lowest_empty_state_percent": {"Sn 5s": 45, "O 2p": 13, "Ca 3d": 1, "the rest": 41}}, "ground_state": {"method": "r²SCAN", "program": "our DFT code", "energy_above_hull_meV_per_atom": 66, "magnetic_order": "none"}, "notes_on_the_results": {"notes": ["The remaining notes are on the crystal's structure and ground state.", "The crystal lies 66 meV per atom above another structure of this formula, a measured one (COD 9015404) in space group Pnma."]}, "run_times": {"this_property": ["Our DFT code, r²SCAN single point with density of states, 2 runs (10 atoms, 6×6×6 k-mesh, 14×14×14 k-mesh for the density of states): 13 to 14 s each on 16 vCPUs (Intel Xeon).", "Of these, the runs added for the analysis of the shells (methods run: r²SCAN) used 3.7 vCPU-minutes.", "Of these, the runs added for the analysis of the band edges (methods run: r²SCAN) used 3.5 vCPU-minutes.", "A calculation may also rest on runs that weren't added for it."]}}